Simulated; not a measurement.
{"formula": "La4Co3Ga16", "space_group": "P4/mmm", "property": "plasma frequency and Fermi velocity", "method": {"name": "r²SCAN", "program": "The DFT code and BoltzTraP2 26.3.1", "known_error": "In our tests on 28 metals, its plasma frequencies missed the measured ones by 13% in the median and were mostly too high, most of all in the magnets Fe and FeSn, at 1.7 and 2.6 times the measured."}, "notes": ["BoltzTraP2 interpolated the bands from 324 irreducible k-points. The sums over the Fermi surface are at 300 K, without spin–orbit coupling. The plasma frequency is Drude's, unscreened. All electrons are taken to have one mean free path λ, which isn't calculated. Correlations that make electrons heavier are left out.", "The remaining notes are on the crystal's structure and ground state.", "r²SCAN puts the magnetic metals Cr, Fe and Co too low in energy beside many of their compounds, so one that has been made can seem unstable, most of all where that element is among its competing phases."], "values": {"plasma_frequency_eV": 2.44, "rms_fermi_velocity_1e5_m_per_s": 4.76, "resistivity_times_mean_free_path_1e-16_ohm_m2": 41.3, "lowest_plasma_frequency_eV": 1.44, "highest_plasma_frequency_eV": 2.81, "resistivity_times_mean_free_path_along_best_axis_1e-16_ohm_m2": 31.8, "resistivity_times_mean_free_path_along_worst_axis_1e-16_ohm_m2": 103}, "structure": {"cell": {"a": 6.151, "c": 11.429}, "sites": [["La", "4i", 0, 0.5, 0.1979], ["Co", "1a", 0, 0, 0], ["Co", "2e", 0, 0.5, 0.5], ["Ga", "2g", 0, 0, 0.2228], ["Ga", "2h", 0.5, 0.5, 0.1837], ["Ga", "4j", 0.2815, 0.2815, 0], ["Ga", "8r", 0.247, 0.247, 0.3902]], "relaxed_in": "r²SCAN", "starting_structure": "a calculated one from the Alexandria database"}, "ground_state": {"method": "r²SCAN", "program": "dft", "energy_above_hull_meV_per_atom": 68, "magnetic_order": "none"}, "notes_on_the_results": {"notes": ["The plasma frequency is 2.81 eV in the ab plane and 1.44 along c, with a root mean square of 2.44. On their own k-mesh, these sums have 0.19 states per eV and atom at the Fermi level.", "The resistivity times λ is 31.8 × 10⁻¹⁶ Ω m² in the ab plane and 103 along c, with a harmonic mean of 41.3."]}, "run_times": {"this_property": ["r²SCAN single point with band energies, 7 runs (23 atoms, 100 k-points): from 9 s (bands at 60 k-points) to 1.7 min (bands at 320 k-points) on 16 vCPUs, summing to 7.4 min.", "BoltzTraP2, band interpolation and Boltzmann transport, 4 runs (23 atoms): from 2 s (8 bands, 30 irreducible k-points) to 3 s (8 bands, 324 irreducible k-points) on 4 vCPUs (AMD EPYC), summing to 9 s.", "Together these used 2.0 vCPU-hours."]}}